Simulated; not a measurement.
{"formula": "Sr3Zn2Sn4", "space_group": "C2/m", "property": "plasma frequency and Fermi velocity", "method": {"name": "r²SCAN", "program": "The DFT code and BoltzTraP2 26.3.1", "known_error": "In our tests on 28 metals, its plasma frequencies missed the measured ones by 13% in the median and were mostly too high, most of all in the magnets Fe and FeSn, at 1.7 and 2.6 times the measured."}, "notes": ["BoltzTraP2 interpolated the bands from 644 irreducible k-points. The sums over the Fermi surface are at 300 K, without spin–orbit coupling. The plasma frequency is Drude's, unscreened. All electrons are taken to have one mean free path λ, which isn't calculated. Correlations that make electrons heavier are left out."], "structure": {"cell": {"a": 12.561, "b": 4.633, "c": 9.287, "beta": 99.04}, "sites": [["Sr", "2a", 0, 0, 0], ["Sr", "4i", 0.341, 0, 0.3297], ["Zn", "4i", 0.3749, 0, 0.7016], ["Sn", "4i", 0.0626, 0, 0.3821], ["Sn", "4i", 0.3001, 0, 0.9491]], "relaxed_in": "r²SCAN", "starting_structure": "a calculated one from the Alexandria database"}, "values": {"plasma_frequency_eV": 2.1, "rms_fermi_velocity_1e5_m_per_s": 4.5, "resistivity_times_mean_free_path_1e-16_ohm_m2": 56.1, "lowest_plasma_frequency_eV": 1.23, "highest_plasma_frequency_eV": 2.47, "resistivity_times_mean_free_path_along_best_axis_1e-16_ohm_m2": 41.7, "resistivity_times_mean_free_path_along_worst_axis_1e-16_ohm_m2": 133}, "ground_state": {"method": "r²SCAN", "program": "dft", "energy_above_hull_meV_per_atom": 17, "magnetic_order": "none"}, "notes_on_the_results": {"notes": ["The plasma frequency is 2.47 eV along b, 2.36 at 5° from [10−1] and 1.23 at 22° from [101], with a root mean square of 2.10. On their own k-mesh, these sums have 0.25 states per eV and atom at the Fermi level.", "The resistivity times λ is 41.7 × 10⁻¹⁶ Ω m² along b, 45.4 at 2° from [10−1] and 133 at 19° from [101], with a harmonic mean of 56.1."]}, "run_times": {"this_property": ["r²SCAN single point with band energies, 5 runs (9 atoms, 200 k-points): from 14 s (bands at 218 k-points) to 36 s (bands at 644 k-points) on 16 vCPUs (Intel Xeon), summing to 2.2 min.", "BoltzTraP2, band interpolation and Boltzmann transport, 3 runs (9 atoms, 5 bands): from 3 s (86 irreducible k-points) to 4 s (644 irreducible k-points) on 4 vCPUs (AMD EPYC), summing to 10 s.", "Together these used 35 vCPU-minutes."]}}